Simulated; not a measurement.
{"formula": "Mg2P2O7", "space_group": "P2_1/c", "property": "elastic stiffness", "method": {"name": "r²SCAN, from the stresses under strains of about 1% with the atoms relaxed, at 0 K", "program": "dft", "known_error": "In our tests of r²SCAN on semiconductors and insulators without moments, the bulk modulus was typically 6% from the measured one (167 crystals), and the shear modulus 4%, mostly too high (57)."}, "notes": ["The constants are the independent ones, in Voigt's notation, with x along a and y in the plane of a and b.", "The first three moduli are a polycrystal's, as Hill's means of Reuss's and Voigt's bounds, and they give the sound speeds and the Debye temperature. The hydrostatic bulk modulus is a single crystal's, in the limit of zero pressure. The minimum conductivity is Cahill's estimate of what vibrations alone would carry in the same solid fully disordered, at high temperature, and isn't the crystal's.", "An elastically stable crystal can still have unstable vibrations.", "The remaining notes are on the crystal's structure and ground state.", "The gap in r²SCAN is typically 20 to 30% too narrow, by our tests."], "values": {"bulk_modulus_GPa": 119, "shear_modulus_GPa": 67.7, "young_modulus_GPa": 171, "poisson_ratio": 0.26, "elastically_stable": true, "elastic_constants_GPa": {"C11": 245, "C12": 85.9, "C13": 68.0, "C22": 211, "C23": 71.8, "C33": 182, "C44": 66.6, "C55": 67.5, "C66": 79.1, "C15": -19.6, "C25": -22.7, "C35": 0.3, "C46": -23.4}, "density_g_per_cm3": 3.09, "hydrostatic_bulk_modulus_GPa": 116, "bulk_modulus_bounds_GPa": [116, 121], "shear_modulus_bounds_GPa": [65.2, 70.1], "universal_anisotropy_index": 0.41, "bulk_over_shear_modulus": 1.75, "young_moduli_along_x_y_z_GPa": [198, 163, 149], "linear_compressibilities_along_x_y_z_per_TPa": [2.25, 2.77, 3.57], "longitudinal_sound_speed_km_per_s": 8.23, "transverse_sound_speed_km_per_s": 4.68, "mean_sound_speed_km_per_s": 5.2, "debye_temperature_K": 699, "minimum_lattice_thermal_conductivity_W_per_m_K": 2.0}, "measured": ["Measured: density 3.06 g/cm³ (monoclinic).", "Measured: density 3.058 g/cm³ (monoclinic)."], "structure": {"cell": {"a": 6.954, "b": 8.29, "c": 9.07, "beta": 113.76}, "sites": [["Mg", "4e", 0.1967, 0.06, 0.3235], ["Mg", "4e", 0.2677, 0.0703, 0.8904], ["P", "4e", 0.0304, 0.7258, 0.9665], ["P", "4e", 0.4422, 0.732, 0.2589], ["O", "4e", 0.019, 0.0902, 0.6563], ["O", "4e", 0.0526, 0.6114, 0.3959], ["O", "4e", 0.124, 0.236, 0.4529], ["O", "4e", 0.2501, 0.6702, 0.0992], ["O", "4e", 0.3782, 0.2412, 0.2965], ["O", "4e", 0.3848, 0.6103, 0.811], ["O", "4e", 0.4774, 0.5974, 0.3816]], "relaxed_in": "r²SCAN", "starting_structure": "a calculated one from the Materials Project"}, "ground_state": {"method": "r²SCAN", "program": "dft", "energy_above_hull_meV_per_atom": 0, "magnetic_order": "none"}, "run_times": {"this_property": ["r²SCAN relaxation in a fixed cell for the elastic constants, 9 runs (44 atoms, 48 k-points): from 19 s (2 steps) to 48 s (6 steps) on 16 vCPUs (AMD EPYC), summing to 5.8 min."]}}